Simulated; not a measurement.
{"material": "amorphous SiO₂/largely crystalline HfO₂ with an oxide layer of Cs", "family": "dipole layers between amorphous silica and largely crystalline hafnia", "design": {"dopant": "Cs", "codopant": null, "share": 50}, "added_cations_1e14_per_cm2": {"Cs": 7.26}, "method": "Learned potentials made this structure. NEP89 quenched the two films, and PET-MAD relaxed them, and then, with every mass set to 25 u, melted the middle of the stack at 5000 K, held it at 3200 K for 4.5 ps, cooled it to 1400 K in 9 ps and then to 100 K, and relaxed it. r²SCAN at 500 eV (PAW, Γ point, dipole correction) then relaxed it for up to 12 steps, towards 0.12 eV/Å. Atoms tagged 0 stayed where the potentials put them, and those tagged 2 moved as one body. The undoped stacks' and crystalline oxides' values were calculated beforehand in the DFT code, with the same PAW files. A threshold shift is the vacuum step of a blank, which is the same stack with a layer of HfO₂, less this stack's.", "check_against_measurements": "This method missed its check: for six elements, differences between mean shifts were 0.32 V off, where 0.25 was allowed and predicting no change gives 0.44. That supports a large change's direction, and not its size. The other quantities are unchecked. No measured shift was compared for Cs.", "limits": "There is no silicon channel, gate metal or fixed charge, and the layer was put at the interface by hand. The potentials have no explicit long-range electrostatics. PET-MAD's energies favour large dipoles more than r²SCAN's do, so it probably exaggerates differences between layers. The slab's free faces can set its gap. The melt's height is fixed by an assumed volume for each oxide, which the added thickness mostly repeats.", "note": "This is one small glass. Its step scatters from glass to glass by 0.6 to 1.2 V, depending on the layer, so only the mean of many is a prediction. A state's shares are as the DFT code divides it among the atoms, and another division would give other shares.", "zero_of_the_shifts": "The blank only adds HfO₂ to HfO₂, which should shift nothing, yet its vacuum step lies 0.26 ± 0.05 V from that of the stack with no layer, for an unknown cause. So the zero of these shifts is unsure by about that much, and those from the blank were mostly more negative than the measured ones.", "threshold_shift_of_all_cells_V": {"mean": -2.41, "standard_error": 0.131, "cells": 118, "mean_from_the_stack_with_no_layer": -2.133}, "r2SCAN": {"vacuum_step_hafnia_less_silica_eV": 2.577, "slab_gap_eV": 1.362, "highest_filled_state_shares": {"O": 0.95, "Si": 0.0, "Hf": 0.04, "Cs": 0.0}, "lowest_empty_state_shares": {"O": 0.64, "Si": 0.32, "Hf": 0.0, "Cs": 0.04}, "threshold_shift_V": -4.136, "largest_force_left_eV_per_angstrom": 0.115, "dopants": {"Cs": {"effective_coordination_number": 4.13, "oxygen_bond_angstrom": 2.903, "share_of_its_oxygens_on_Si": 0.36, "share_of_its_oxygens_on_Hf": 0.68}}, "Si_O_Si_bridges": 47, "oxygens_on_one_Si": 2, "O_O_bonds": 0}, "structure_from_the_learned_potentials": {"cell_angstrom": [10.5, 10.5, 30.0], "elements": "O O Si O O O O Si Si O O Si O O O Si O O Si Si Si O O Si O O O Si O O Si Si O O O O O Si Si O O O Si Si O O Si O O Si O O O O O O O O O Si O Si Si O O O O Si Si O O Si O Hf O Hf O Hf Hf O O Hf Hf O O O O Hf O O O O O O O Hf O Hf O Hf O Hf O O Hf O O Hf O O O Hf O Hf O O O O O Hf O O O Hf O O O O Hf Hf O Hf Hf Hf O O O Hf O O O O O Hf Cs O Cs Cs O Cs O Cs Cs Cs O Cs", "tags": "011101000101001110010010000011001100010010101110111010100001101011110111112211121121222211222112111112122111222222221111121112121221121222211222111111111111", "positions_angstrom": [[2.293, 9.936, 6.989], [7.593, 0.663, 10.074], [5.271, 7.514, 11.838], [2.87, 5.35, 10.669], [10.026, 10.475, 7.194], [9.173, 6.472, 12.0], [7.614, 9.796, 5.886], [3.198, 8.731, 6.395], [0.568, 2.601, 8.462], [3.993, 1.206, 12.251], [9.346, 1.275, 5.098], [3.835, 10.329, 11.363], [1.461, 1.271, 8.47], [9.196, 4.045, 5.229], [5.91, 2.976, 11.789], [6.793, 6.364, 9.507], [6.716, 7.522, 12.597], [6.15, 9.936, 8.041], [1.002, 10.329, 7.889], [7.198, 3.95, 11.572], [3.392, 6.002, 7.271], [3.493, 7.612, 7.548], [7.416, 4.91, 12.88], [0.441, 7.893, 5.595], [5.853, 1.203, 6.08], [0.282, 7.858, 7.236], [1.754, 5.787, 7.338], [6.083, 5.442, 6.537], [8.175, 7.261, 9.732], [4.834, 0.166, 10.11], [0.398, 6.431, 8.047], [9.341, 2.633, 6.018], [7.045, 4.907, 10.259], [3.757, 2.939, 10.22], [2.081, 8.043, 5.323], [0.166, 2.857, 6.92], [4.703, 9.292, 5.913], [2.99, 4.205, 9.529], [6.062, 10.117, 6.425], [10.09, 9.16, 5.013], [3.587, 3.826, 12.696], [6.029, 2.026, 8.54], [3.071, 5.375, 12.307], [9.2, 10.286, 5.789], [0.799, 9.456, 9.223], [1.471, 3.751, 9.145], [0.624, 9.88, 10.748], [9.614, 5.577, 7.451], [10.109, 0.659, 11.095], [4.304, 2.742, 11.736], [9.664, 2.405, 9.256], [6.267, 6.156, 7.98], [4.353, 6.395, 12.543], [4.55, 5.86, 6.07], [2.183, 10.077, 11.302], [10.116, 6.56, 5.083], [7.469, 5.895, 5.763], [5.995, 3.833, 6.54], [8.076, 2.392, 6.998], [6.15, 0.556, 9.217], [4.525, 8.989, 12.019], [9.087, 5.544, 5.874], [8.911, 1.609, 10.416], [3.85, 4.76, 8.241], [10.243, 8.611, 11.305], [1.831, 5.733, 13.173], [5.59, 7.161, 10.286], [9.562, 7.242, 10.626], [6.465, 2.39, 7.023], [8.403, 2.802, 11.446], [0.21, 6.593, 9.651], [7.922, 6.493, 13.108], [8.124, 4.364, 19.278], [8.006, 0.222, 20.834], [4.653, 0.362, 22.977], [8.145, 1.624, 24.556], [8.101, 9.498, 19.255], [1.037, 5.841, 20.796], [4.779, 5.564, 20.696], [6.391, 2.775, 24.985], [8.271, 2.081, 15.198], [9.987, 8.366, 19.44], [9.891, 4.21, 23.454], [9.874, 9.799, 21.255], [4.652, 5.612, 22.972], [9.898, 0.334, 24.93], [1.142, 0.368, 22.973], [4.647, 6.872, 24.553], [9.944, 2.836, 17.568], [9.958, 7.995, 17.282], [9.901, 8.025, 24.983], [8.148, 8.34, 23.17], [4.65, 8.339, 23.165], [6.404, 9.466, 21.316], [0.684, 2.088, 20.461], [4.646, 1.624, 24.556], [6.476, 4.347, 21.348], [8.196, 3.211, 16.753], [6.564, 2.613, 17.677], [6.572, 3.054, 19.674], [4.915, 4.134, 19.314], [1.143, 1.625, 24.555], [6.484, 6.858, 20.964], [1.142, 3.092, 23.163], [1.144, 6.875, 24.55], [0.692, 9.979, 19.014], [5.052, 9.652, 19.069], [9.96, 3.294, 19.575], [6.402, 0.334, 24.928], [4.645, 3.086, 23.161], [2.894, 5.582, 24.915], [9.898, 9.462, 23.457], [8.141, 5.618, 22.973], [2.894, 4.205, 23.451], [8.142, 3.091, 23.165], [1.136, 5.615, 22.97], [2.906, 9.54, 21.407], [2.889, 5.003, 21.233], [0.75, 4.79, 19.168], [8.281, 7.009, 16.921], [1.301, 7.468, 19.744], [2.895, 8.022, 24.981], [8.434, 1.893, 19.894], [4.564, 0.089, 20.755], [3.108, 1.102, 19.932], [6.396, 5.582, 24.929], [9.837, 4.452, 21.35], [6.395, 8.024, 24.987], [6.364, 8.15, 19.363], [6.401, 9.458, 23.459], [8.153, 0.367, 22.974], [1.356, 0.288, 20.698], [8.171, 5.77, 20.809], [6.394, 4.209, 23.456], [6.1, 1.442, 20.729], [9.893, 2.776, 24.983], [2.895, 0.333, 24.924], [8.147, 6.872, 24.557], [2.894, 2.774, 24.981], [8.002, 5.124, 16.365], [9.726, 7.021, 21.024], [1.147, 8.342, 23.159], [9.892, 5.584, 24.925], [2.898, 9.458, 23.456], [0.699, 7.883, 14.272], [4.714, 6.888, 19.199], [5.053, 5.411, 16.662], [10.274, 0.262, 16.539], [8.42, 7.021, 14.51], [7.318, 0.204, 13.282], [6.602, 7.975, 17.163], [5.746, 0.19, 16.652], [2.811, 8.392, 17.761], [2.641, 2.982, 18.083], [8.203, 6.933, 18.961], [10.464, 3.599, 13.664]]}, "structure_after_r2SCAN": {"cell_angstrom": [10.5, 10.5, 30.0], "elements": "O O Si O O O O Si Si O O Si O O O Si O O Si Si Si O O Si O O O Si O O Si Si O O O O O Si Si O O O Si Si O O Si O O Si O O O O O O O O O Si O Si Si O O O O Si Si O O Si O Hf O Hf O Hf Hf O O Hf Hf O O O O Hf O O O O O O O Hf O Hf O Hf O Hf O O Hf O O Hf O O O Hf O Hf O O O O O Hf O O O Hf O O O O Hf Hf O Hf Hf Hf O O O Hf O O O O O Hf Cs O Cs Cs O Cs O Cs Cs Cs O Cs", "tags": "011101000101001110010010000011001100010010101110111010100001101011110111112211121121222211222112111112122111222222221111121112121221121222211222111111111111", "positions_angstrom": [[2.293, 9.936, 6.989], [7.641, 0.622, 9.998], [5.266, 7.417, 11.867], [2.889, 5.304, 10.665], [10.026, 10.475, 7.194], [9.123, 6.37, 11.967], [7.614, 9.796, 5.886], [3.198, 8.731, 6.395], [0.568, 2.601, 8.462], [3.971, 1.135, 12.239], [9.346, 1.275, 5.098], [3.855, 10.254, 11.358], [1.461, 1.271, 8.47], [9.196, 4.045, 5.229], [5.899, 2.832, 11.596], [6.802, 6.295, 9.52], [6.705, 7.384, 12.631], [6.15, 9.936, 8.041], [1.002, 10.329, 7.889], [7.182, 3.823, 11.481], [3.392, 6.002, 7.271], [3.493, 7.612, 7.548], [7.301, 4.767, 12.78], [0.441, 7.893, 5.595], [5.853, 1.203, 6.08], [0.282, 7.858, 7.236], [1.754, 5.787, 7.338], [6.083, 5.442, 6.537], [8.175, 7.206, 9.707], [4.88, 0.133, 10.124], [0.398, 6.431, 8.047], [9.341, 2.633, 6.018], [7.066, 4.801, 10.161], [3.683, 2.858, 10.18], [2.081, 8.043, 5.323], [0.166, 2.857, 6.92], [4.703, 9.292, 5.913], [2.985, 4.175, 9.53], [6.062, 10.117, 6.425], [10.09, 9.16, 5.013], [3.656, 3.763, 12.656], [6.029, 2.026, 8.54], [3.053, 5.288, 12.319], [9.2, 10.286, 5.789], [0.817, 9.422, 9.192], [1.465, 3.772, 9.092], [0.639, 9.799, 10.737], [9.614, 5.577, 7.451], [10.141, 0.588, 11.037], [4.292, 2.656, 11.684], [9.673, 2.372, 9.237], [6.267, 6.156, 7.98], [4.301, 6.344, 12.551], [4.55, 5.86, 6.07], [2.209, 9.99, 11.251], [10.116, 6.56, 5.083], [7.469, 5.895, 5.763], [5.995, 3.833, 6.54], [8.076, 2.392, 6.998], [6.171, 0.553, 9.228], [4.544, 8.91, 11.992], [9.087, 5.544, 5.874], [8.95, 1.558, 10.412], [3.85, 4.76, 8.241], [10.239, 8.536, 11.267], [1.791, 5.592, 13.158], [5.593, 7.062, 10.307], [9.546, 7.165, 10.637], [6.465, 2.39, 7.023], [8.418, 2.736, 11.403], [0.207, 6.55, 9.639], [7.881, 6.284, 13.084], [8.03, 3.135, 18.899], [7.923, -0.985, 20.574], [4.58, -0.943, 22.702], [8.072, 0.319, 24.28], [8.031, 8.273, 19.021], [0.976, 4.562, 20.556], [4.706, 4.275, 20.441], [6.318, 1.47, 24.709], [8.305, 1.512, 14.799], [9.96, 7.131, 19.285], [9.819, 2.904, 23.178], [9.811, 8.543, 20.982], [4.58, 4.307, 22.696], [9.826, -0.972, 24.655], [1.069, -0.938, 22.697], [4.574, 5.566, 24.278], [9.888, 1.832, 17.21], [9.929, 6.834, 17.112], [9.828, 6.72, 24.708], [8.076, 7.035, 22.894], [4.577, 7.034, 22.889], [6.333, 8.212, 21.024], [0.562, 0.82, 20.107], [4.573, 0.319, 24.281], [6.427, 3.05, 21.034], [8.105, 2.308, 16.543], [6.516, 1.388, 17.304], [6.502, 1.797, 19.355], [4.849, 2.88, 19.004], [1.07, 0.319, 24.279], [6.395, 5.59, 20.755], [1.069, 1.786, 22.888], [1.072, 5.57, 24.274], [0.674, 8.733, 18.777], [4.92, 8.448, 18.826], [9.897, 2.094, 19.273], [6.329, -0.972, 24.652], [4.572, 1.781, 22.886], [2.822, 4.277, 24.64], [9.825, 8.156, 23.181], [8.068, 4.312, 22.697], [2.821, 2.9, 23.175], [8.07, 1.785, 22.89], [1.064, 4.31, 22.694], [2.842, 8.273, 21.11], [2.824, 3.718, 20.946], [0.745, 3.539, 18.894], [8.171, 6.015, 16.757], [1.247, 6.211, 19.542], [2.823, 6.717, 24.706], [8.373, 0.618, 19.481], [4.474, -1.122, 20.537], [3.046, -0.011, 19.829], [6.323, 4.277, 24.654], [9.741, 3.171, 21.039], [6.323, 6.718, 24.711], [6.243, 6.95, 19.199], [6.328, 8.152, 23.183], [8.081, -0.939, 22.699], [1.29, -0.941, 20.474], [8.075, 4.518, 20.55], [6.321, 2.904, 23.18], [6.07, 0.195, 20.441], [9.82, 1.471, 24.708], [2.823, -0.972, 24.648], [8.074, 5.567, 24.282], [2.822, 1.468, 24.706], [7.932, 4.205, 16.03], [9.648, 5.739, 20.794], [1.075, 7.036, 22.884], [9.819, 4.278, 24.65], [2.826, 8.152, 23.181], [0.627, 7.653, 14.504], [4.634, 5.65, 18.982], [4.898, 4.279, 16.5], [9.151, -0.868, 16.882], [8.402, 6.595, 14.526], [7.288, -0.062, 13.107], [6.462, 6.921, 16.983], [5.373, -1.02, 16.396], [2.706, 7.126, 17.586], [2.549, 1.668, 17.838], [8.079, 5.732, 18.747], [10.488, 3.509, 14.375]]}, "run_times": ["melt and quench of 2 cells with the learned potential PET-MAD, 64 runs (156 atoms): 2,062 to 5,764 s each on 4 vCPUs (AMD EPYC, Intel Xeon).", "r²SCAN relaxation, 125 runs (156 atoms): 145 to 1,074 s each on 16 vCPUs (AMD EPYC, Intel Xeon).", "HSE06 single point, 4 runs (156 atoms): 440 to 993 s each on 16 vCPUs (AMD EPYC, Intel Xeon)."]}